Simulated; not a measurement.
{"formula": "PrRe4Si2", "space_group": "Cmmm", "property": "electric field gradients and quadrupole couplings", "method": {"name": "r²SCAN", "program": "our DFT code", "known_error": "In our tests on 74 crystals, 83 quadrupole couplings of various elements lay typically 10% from the measured ones, and within 25% four times in five, though small ones can be far off."}, "notes": ["The gradients are for atoms at rest. Vzz is the tensor's principal value of largest size. A coupling is the size of eQVzz/h, for the isotope's tabulated quadrupole moment Q (Stone, IAEA, INDC(NDS)-0833, 2021). A site's number counts its element's sites in the structure's order. The gradients are calculated with harder PAW data than usual, which can change the gradients at elements other than Re by about a tenth.", "Spin–orbit coupling is left out, which can move the gradients at and beside Re. In our tests it moved some heavy elements' by next to nothing, and Bi's in Bi₂Se₃ by over half.", "In our tests on five metals of lanthanides with 4f in the core, each relaxed in both codes, our DFT code's and VASP's gradients at atoms other than the lanthanide and Pt differed by up to a quarter, and small ones and their asymmetries by more.", "Any hyperfine field from the 4f moments of Pr is left out.", "The remaining notes are on the crystal's structure and ground state.", "A real form can lie above another if it is made at high pressure or temperature. DFT can also misrank two forms, as r²SCAN puts rutile above anatase, and hcp Co above bcc.", "Pr is calculated as trivalent, with its 4f electrons held in the core, so their moment and levels are left out. Its PAW file is pslibrary's, regenerated with an added f projector that was set by agreement with VASP.", "The ground state's values with spin–orbit coupling are our DFT code's without it, plus the changes that VASP finds in r²SCAN, since our DFT code can't add it with our PAW files that hold 4f electrons in the core."], "caution": "Some of these results are doubtful; see the notes after them.", "values": {"sites": {"Pr": {"Vzz_1e21_V_per_m2": null}, "Re1": {"Vzz_1e21_V_per_m2": -7.0, "asymmetry": 0.79, "Vzz_axis": "along c", "isotope": "187Re", "quadrupole_coupling_size_MHz": 328, "highest_NQR_line_MHz": 89.9}, "Re2": {"Vzz_1e21_V_per_m2": -13.4, "asymmetry": 0.59, "Vzz_axis": "along a", "isotope": "187Re", "quadrupole_coupling_size_MHz": 628, "highest_NQR_line_MHz": 178}, "Si": {"Vzz_1e21_V_per_m2": 2.19, "asymmetry": 0.16}}}, "structure": {"cell": {"a": 4.179, "b": 13.913, "c": 4.148}, "sites": [["Pr", "2a", 0, 0, 0], ["Re", "4i", 0, 0.3027, 0], ["Re", "4j", 0, 0.1925, 0.5], ["Si", "4j", 0, 0.4095, 0.5]], "relaxed_in": "r²SCAN", "starting_structure": "a calculated one from the Materials Project"}, "ground_state": {"method": "r²SCAN", "program": "our DFT code", "energy_above_hull_meV_per_atom": 10, "magnetic_order_without_4f_moments": "none"}, "notes_on_the_results": {"notes": ["In 10²¹ V/m², Vzz comes out as −7.84 (asymmetry 0.31) at Pr. That isn't given as a value, since the 4f electrons are frozen as a round shell, which leaves out their own gradient.", "By Löwdin's projections, Re1's d orbitals hold 5.97 electrons, and dxy + dx²−y² − (dxz + dyz)/2 − dz² is −0.02, with z along the axis of Vzz; Re2's d orbitals hold 6.02 electrons, and dxy + dx²−y² − (dxz + dyz)/2 − dz² is −0.04, with z along the axis of Vzz. These counts move charge from anions to cations, so they compare only between sites with like neighbours, and to about 0.03 electron. A positive imbalance makes Vzz more positive, but uneven p orbitals, which aren't counted, often outweigh it.", "At Si, a coarser mesh of k-points may change the gradient by up to a quarter, or by 0.04 × 10²¹ V/m² where it is small.", "The remaining notes are on the crystal's structure and ground state.", "The crystal lies 10 meV per atom above another structure of this formula, one built by analogy with a form of NdRe₄Si₂, in space group Pnnm."]}, "run_times": {"this_property": ["Our DFT code, r²SCAN single point with electric field gradients, 2 runs (7 atoms, 800 eV cutoff): 21 s (1,500 k-points) and 45 s (3,200 k-points) on 16 vCPUs (AMD EPYC).", "Our DFT code, r²SCAN single point (7 atoms, 720 k-points): 19 s on 4 vCPUs (AMD EPYC).", "Together these used 19 vCPU-minutes."]}}